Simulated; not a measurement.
{"formula": "Sc5Al", "space_group": "Cmmm", "property": "altermagnetism and spin splitting", "method": {"name": "r²SCAN", "program": "dft", "known_error": "Its classing of a given order agreed with a second analysis for all 137 antiferromagnets in our tests, so it is as sure as the calculated order and structure."}, "caution": "The crystal's structure or ground state is in some doubt; see the notes after the results.", "structure": {"cell": {"a": 4.49, "b": 13.814, "c": 4.45}, "sites": [["Sc", "2a", 0, 0, 0], ["Sc", "4i", 0, 0.3353, 0], ["Sc", "4j", 0, 0.1583, 0.5], ["Al", "2c", 0.5, 0, 0.5]], "relaxed_in": "r²SCAN", "starting_structure": "a calculated one from the Alexandria database"}, "values": {"is_altermagnet": false, "largest_spin_moment_within_a_sphere_μB": 0.42}, "ground_state": {"method": "r²SCAN", "program": "dft", "energy_above_hull_meV_per_atom": 56, "magnetic_order": "antiferromagnetic"}, "notes_on_the_results": {"notes": ["In the calculated order, spins are opposed in half of the Sc1–Sc3 pairs at 3.12 Å and in half of the Sc2–Sc3 pairs at 3.16 Å. An element's sites are numbered as they come in the structure. The real crystal's pattern can be another.", "It isn't an altermagnet, since a translation takes one spin's atoms to the other's, which makes the two spins' bands the same at every k-point. None of the orders that were searched is one.", "The remaining notes are on the crystal's structure and ground state.", "DFT often gives a metal weak moments that the real one lacks, so this one's may not be real.", "In its magnetic order, a distortion shifts atoms by up to 0.03 Å, which is averaged out in the structure that is given."]}}